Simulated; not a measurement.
{"formula": "YbMn4Al8", "space_group": "I4/mmm", "property": "surface energy and work function", "of": {"face": "(1 1 0)", "termination": "half a plane of Mn, with 2 Al at 1.00 Å beneath it as cut"}, "method": {"name": "r²SCAN on a slab", "program": "dft", "known_error": "In our r²SCAN tests on four faces of Fe and Ni, work functions were 0.25 to 1.0 eV too low, and Fe's mean surface energy matched measurement; other magnets' are untested."}, "notes": ["The slab was started in the crystal's magnetic order, and no other was tried at the face.", "The surface stress is rough: in our test on one face of a metal, it went from 0.8 to 1.9 N/m with the mesh and the thickness.", "The moments are sizes, for each element's outermost atoms, however deep those lie. Each is within a sphere whose radius is about 0.4 of its atom's shortest bond, so a change in that bond at the face changes the value by that alone.", "The cut leaves half of one plane on each side, and a face that ends in a whole plane can have very different values.", "The cut breaks 31.2 Al–Al (2.82 to 3.23 Å), 25.0 Mn–Al (2.57 to 2.69 Å) and 6.2 Yb–Mn (3.39 Å) bonds per nm², for the two new faces together.", "The slab is bare and stoichiometric. A learned potential (PET-OMat) chose its cut and starting positions, from which r²SCAN relaxed it. A reconstruction may have been missed, and no other thickness was tried.", "The values leave out spin–orbit coupling.", "The remaining notes are on the crystal's structure and ground state.", "r²SCAN binds trivalent Yb too weakly, by about 0.6 eV for each Yb atom beyond its usual error, and divalent YbCl₂ by 0.4, in our tests against measurement. It also puts Yb's filled 4f levels too high, which narrows the gap of a compound of divalent Yb or closes it.", "r²SCAN can give a metal moments that are too large, or that the real one lacks, and can choose the wrong order."], "caution": "The crystal's structure or ground state is in some doubt; see the notes after the results.", "structure": {"cell": {"a": 8.892, "c": 5.09}, "sites": [["Yb", "2a", 0, 0, 0], ["Mn", "8f", 0.25, 0.25, 0.25], ["Al", "8i", 0.3414, 0, 0], ["Al", "8j", 0.2789, 0.5, 0]], "relaxed_in": "r²SCAN", "starting_structure": "a calculated one from the Materials Project", "slab": {"atoms": 52, "thickness_A": 12.6, "surface_cell": {"a": 5.09, "b": 12.58, "gamma": 90.0}}}, "values": {"surface_energy_J_per_m2": 1.74, "work_function_eV": 4.32, "tensile_surface_stress_averaged_over_directions_N_per_m": 0.9, "outer_atoms_move_out_from_slab_middle_A": {"Mn": 0.1}, "moment_within_spheres_of_topmost_atoms_μB": {"Mn": 3.87}, "their_moment_within_spheres_in_the_crystal_μB": {"Mn": 2.78}}, "ground_state": {"method": "r²SCAN", "program": "dft", "energy_above_hull_meV_per_atom": 1, "magnetic_order": "antiferromagnetic"}, "notes_on_the_results": {"notes": ["Another cut of this face gives 1.73 J/m², as the mean of its two sides.", "The remaining notes are on the crystal's structure and ground state.", "A non-collinear magnetic order, of which none was calculated, is likely to be lower.", "Against the structure on which the magnetic orders were first compared, the lowest one's relaxation strains the crystal by up to 2.3%.", "Spin–orbit coupling takes the ground state's density of states at the Fermi level from 0.56 to 0.77 per eV per atom. So large a change may come from a sharp peak, and is then unreliable."]}, "run_times": {"this_property": ["The learned potential PET-OMat, first guess at the structure, which DFT may not use (26 atoms): 8 s on 4 vCPUs (AMD EPYC).", "The learned potential PET-OMat, screening and relaxations of candidate slabs, 4 runs: from 40 s (at most 96 atoms, 1 face) to 2.6 min (at most 168 atoms, 6 faces) on 16 vCPUs, summing to 6.1 min.", "r²SCAN relaxation in a fixed cell, 5 runs (spin-polarised, cell with vacuum, 5 steps): from 3.1 min (52 atoms, 24 k-points) to 9.0 min (52 atoms, 40 k-points) on 16 vCPUs (Intel Xeon), summing to 30 min.", "r²SCAN single point, 8 runs (spin-polarised): from 95 s (26 atoms, 605 k-points) to 16 min (78 atoms, 42 k-points, cell with vacuum) on 16 vCPUs (Intel Xeon), summing to 49 min.", "Together these used 22 vCPU-hours.", "These runs were for 5 cuts of its faces together."]}}